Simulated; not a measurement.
{"formula": "RaCo(SO4)2", "space_group": "P-1", "property": "refractive index and optical absorption", "method": {"name": "r²SCAN+U by independent particles, moved to HSE06's gap, without excitons, local fields, phonons or spin–orbit coupling", "program": "dft", "known_error": "We have no test on magnets, and in our tests on 54 other crystals with direct gaps over 1.2 eV, it missed the refractive index measured below the gap by 3% on average."}, "notes": ["In a magnet one shift for all transitions is crude, and those within an ion's own shell, which colour many such crystals, are missing.", "The onsets share the error of HSE06's gap. In our tests on 44 magnetic insulators of 3d metals, HSE06 missed the measured gap, mostly an edge of absorption, by 0.7 eV on average, and was usually too wide.", "The remaining notes are on the crystal's structure and ground state.", "The crystal's structure is within 0.1 Å of space group C2/m.", "Nearly all the compounds of Ra from which the hull is built are copies of like elements' compounds, so a missing competing phase is likelier than usual.", "In our tests on oxides, the gap in r²SCAN with a U missed measured ones by 0.5 eV on average, and was about as often too wide as too narrow.", "r²SCAN+U can choose the wrong magnetic order, or give one to a crystal that really has none.", "With a U, an order of the d orbitals can distort a crystal far more than it really does."], "caution": "Some of these results are doubtful; see the notes after them.", "values": {"refractive_index_at_long_wavelengths": 1.64, "electronic_permittivity": 2.7, "refractive_index_at_589_nm": 1.66, "refractive_index_at_589_nm_by_polarisation": {"at 27° from a": 1.64, "at 42° from b": 1.65, "at 26° from c": 1.67}, "birefringence_at_long_wavelengths": 0.028, "birefringence_at_589_nm": 0.029, "abbe_number": 70, "onset_of_direct_absorption_at_1_per_μm_eV": 5.53, "onset_above_band_gap_eV": 0.57, "onset_of_direct_absorption_at_10_per_μm_eV": 7.18, "direct_absorption_at_589_nm_per_μm": 0, "efficiency_of_an_ideal_solar_cell_0.5_μm_thick_by_direct_absorption_percent": 0.0}, "structure": {"cell": {"a": 4.907, "b": 4.924, "c": 7.971, "alpha": 85.53, "beta": 85.1, "gamma": 64.75}, "sites": [["Ra", "1a", 0, 0, 0], ["Co", "1b", 0, 0, 0.5], ["S", "2i", 0.3732, 0.375, 0.2955], ["O", "2i", 0.2386, 0.708, 0.3073], ["O", "2i", 0.2442, 0.2416, 0.4301], ["O", "2i", 0.2947, 0.7453, 0.6922], ["O", "2i", 0.3199, 0.315, 0.1235]], "relaxed_in": "r²SCAN+U (U = 2.3 eV on Co)", "starting_structure": "a guess, made by putting other elements into a structure that a learned potential had relaxed, and scaling its cell"}, "ground_state": {"method": "r²SCAN+U", "program": "dft", "energy_above_hull_meV_per_atom": 20, "magnetic_order": "antiferromagnetic"}, "notes_on_the_results": {"notes": ["Every transition is moved up by 1.18 eV, which makes the least direct gap 4.98 eV, as in HSE06. That is also its band gap, to within 0.02 eV.", "The transition across r²SCAN+U's least direct gap is forbidden or nearly so: its Kane energy 2|p|²/m is under 0.01 eV. No transition at that point up to 3.0 eV higher has a mean Kane energy of 1 eV.", "Direct absorption that is under 1 per μm, but can still matter in a thick piece, begins at the least direct gap of 4.98 eV.", "Some polarisation reaches 1 per μm at 5.01 eV, but from 5.06 to 5.51 eV none does, and only at 6.06 eV do they all. The first polarisation lies nearly perpendicular to the ac plane and the last at 46° from c, 65° apart. In between, the strongest absorption falls back to 0.00 per μm, at 5.35 eV.", "Up to 12 eV, the mean ε₂, smoothed by 0.1 eV, has peaks of 0.35 at 6.2 eV and 0.54 at 7.3 eV.", "A weaker band lies below the main absorption, and the onset at 1 per μm may be either's.", "The remaining notes are on the crystal's structure and ground state.", "The crystal's relaxation began in space group C2/m with 12 atoms in the primitive cell, and didn't keep that symmetry."]}, "run_times": {"this_property": ["HSE06 single point with band energies (24 atoms, 16 k-points, bands at 4 k-points, spin-polarised): 53 s on 32 vCPUs (Intel Xeon).", "r²SCAN+U single point with independent-particle optics, 2 runs (24 atoms, 128 k-points, spin-polarised): 3.8 min (1 k-point for the optics, 63 empty bands) and 49 min (94 empty bands, k·p interpolation between the k-points) on 16 vCPUs (Intel Xeon).", "Together these used 14 vCPU-hours."]}}